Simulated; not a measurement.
{"material": "amorphous In₂₈Zn₂₈Ga₂₆Al₁₈ oxide", "family": "amorphous oxide semiconductors", "design": {"base": "In", "second": "Ga", "second_percent": 26, "third": "Zn", "third_percent": 28, "fourth": "Al", "fourth_percent": 18}, "nominal_atomic_percent": {"Al": 7.63, "Ga": 11.02, "In": 11.86, "O": 57.63, "Zn": 11.86}, "method": "One cell of this glass, which learned potentials quenched from the melt and DFT then relaxed. One cell's values scatter about the glass's. Springs kept the hot anions from pairing. So fast a quench leaves more disorder than a real glass has, and the composition may really crystallise or unmix. VASP then calculated the cells in r²SCAN+rVV10 at one k-point, without spin. A cell counts as relaxed if no force is over 0.15 eV/Å. A learned potential proposes how the ions follow a strain or a field, and directions in which it slides are pinned. That can leave one cell's modulus a fifth too high. The moduli are Voigt's averages, an upper bound. Neighbours are counted within 1.32 times the cation's usual distance to its three nearest anions, and their means are over the cations. The mean bond length averages each kind of bond's median. The formation energy is from the elements' crystals and molecules, whose runs had their own cutoff and k-meshes, with no correction. The electrons' responses are plain r²SCAN's. The spectrum is of independent electrons on a finer mesh, with the empty bands raised by HSE06's shift. Tauc's line is fitted where α is 30,000 to 200,000 per cm, and no gap is given where it ends well below the cells' lowest transitions. The index is at 633 nm, from ε∞ in a finite field, with that spectrum's dispersion.", "check_against_measurements": {"summary": "Against measurements on dense films and bulk glasses of oxides and oxynitrides, this method's mean error, and its root-mean-square error in a change, were: density 1% low and 5% (45 cases); Young's modulus 18% low and 21% (29 cases); index 1% high and 3% (34 cases); dielectric constant κ 3% low and 37% (76 cases); Tauc gap 13% low and 23% (31 cases, and 1 with no value). Over amorphous materials of all sorts, they were 1% high and 2% for 50 bond lengths, and 1% high and 13% for 53 coordination numbers. No formation energy or thermal conductivity was compared.", "properties": {"density": {"bar": "met", "least_change_taken_as_resolved": "12%"}, "Young's modulus": {"bar": "missed, with an error in a change of 21% (23% among films), against a bar of 11% and 64% for predicting no change", "least_change_taken_as_resolved": "26%"}, "refractive index": {"bar": "missed, with an error in a change of 4.1% among films, against a bar of 3.5% and 19% for predicting no change", "least_change_taken_as_resolved": "7%"}, "dielectric constant κ": {"bar": "missed, with an error in a change of 37% (45% among films), against a bar of 15% and 90% for predicting no change", "least_change_taken_as_resolved": "57%"}, "mean bond length": {"bar": "missed, with an error in a change of 2.7% among films, against a bar of 2% and 22% for predicting no change", "least_change_taken_as_resolved": "4%"}, "mean coordination number": {"bar": "missed, with an error in a change of 13% (15% among films), against a bar of 10% and 69% for predicting no change", "least_change_taken_as_resolved": "17%"}}}, "atoms_in_the_cell": {"Al": 7, "Ga": 11, "In": 12, "O": 57, "Zn": 12}, "density_g_per_cm3": 5.493, "youngs_modulus_gpa": 113.653, "mean_coordination": 4.786, "mean_bond_length_angstrom": 1.994, "formation_energy_ev_per_atom": -2.037, "bulk_modulus_gpa": 104.22, "shear_modulus_gpa": 43.107, "failures": [], "structure_from_the_learned_potential": {"cubic_cell_side_angstrom": 10.708, "positions_angstrom": {"Al": [[5.369, 8.357, 3.914], [0.676, 9.105, 5.2], [7.231, 6.797, 6.174], [10.145, 7.273, 7.402], [10.481, 10.053, 8.196], [7.627, 1.033, 7.562], [5.849, 0.863, 4.599]], "Ga": [[0.094, 7.969, 10.532], [7.153, 9.796, 2.027], [3.078, 9.125, 8.965], [1.539, 3.775, 6.789], [0.94, 6.101, 5.019], [4.334, 5.749, 2.957], [9.83, 8.604, 2.403], [3.438, 3.671, 9.41], [3.634, 3.177, 4.783], [8.426, 1.518, 3.368], [5.282, 7.066, 8.883]], "In": [[5.37, 0.904, 10.104], [8.317, 9.759, 5.362], [3.294, 6.049, 0.242], [1.498, 10.68, 0.48], [4.117, 6.03, 6.412], [7.942, 8.317, 9.096], [7.174, 6.542, 1.291], [5.149, 9.428, 6.763], [0.109, 5.062, 9.839], [0.586, 1.839, 4.433], [9.051, 4.138, 6.732], [3.464, 2.478, 2.015]], "O": [[3.495, 10.505, 10.45], [4.759, 6.744, 4.445], [10.504, 4.363, 1.053], [2.598, 2.414, 6.141], [7.841, 5.305, 5.425], [1.698, 3.755, 8.631], [5.233, 2.137, 1.068], [1.336, 6.549, 10.534], [10.65, 5.853, 6.581], [6.879, 2.356, 4.081], [1.689, 7.773, 4.684], [3.9, 8.792, 2.681], [4.276, 1.528, 4.089], [9.485, 0.675, 4.624], [9.888, 8.7, 4.267], [1.574, 10.623, 5.008], [3.989, 7.908, 10.121], [2.189, 0.789, 2.243], [8.935, 10.069, 1.745], [3.808, 7.791, 7.502], [2.861, 3.849, 0.455], [9.676, 3.781, 8.729], [8.484, 7.646, 7.063], [7.31, 0.908, 9.284], [4.656, 4.006, 3.33], [7.551, 2.753, 7.145], [6.073, 8.864, 8.497], [6.65, 8.119, 2.645], [8.899, 10.526, 7.294], [2.07, 3.218, 3.531], [0.007, 3.167, 6.004], [0.047, 5.705, 3.532], [0.818, 8.822, 1.532], [6.867, 6.792, 9.973], [7.079, 10.643, 3.659], [4.934, 4.042, 5.922], [0.71, 0.783, 7.926], [7.452, 4.782, 2.433], [6.168, 9.969, 0.547], [9.517, 9.504, 9.684], [9.95, 6.958, 9.115], [2.606, 6.059, 2.356], [9.849, 2.814, 3.203], [5.1, 6.085, 1.348], [1.241, 9.253, 9.459], [4.66, 2.471, 8.804], [8.106, 1.815, 1.47], [9.275, 7.347, 1.157], [4.776, 9.858, 4.757], [6.026, 6.227, 7.304], [0.241, 8.793, 6.927], [2.364, 5.105, 5.736], [3.612, 10.42, 7.753], [10.632, 1.289, 10.643], [6.699, 8.278, 5.327], [6.464, 0.456, 6.293], [4.1, 5.384, 9.029]], "Zn": [[9.936, 2.572, 1.213], [6.63, 3.098, 1.868], [3.175, 10.535, 3.705], [2.295, 0.665, 6.836], [2.151, 7.901, 2.747], [5.749, 3.28, 7.474], [1.244, 4.639, 2.343], [4.475, 9.1, 0.886], [8.671, 0.446, 10.688], [6.48, 4.187, 4.531], [9.267, 4.734, 2.962], [0.122, 2.26, 8.905]]}}, "structure_relaxed_by_dft": {"cubic_cell_side_angstrom": 10.68, "positions_angstrom": {"Al": [[5.369, 8.345, 3.906], [0.696, 9.081, 5.219], [7.215, 6.796, 6.143], [10.115, 7.25, 7.383], [10.481, 10.027, 8.21], [7.614, 1.039, 7.546], [5.831, 0.87, 4.592]], "Ga": [[0.084, 7.94, 10.527], [7.169, 9.756, 2.021], [3.064, 9.074, 8.939], [1.499, 3.777, 6.759], [0.934, 6.094, 4.985], [4.349, 5.744, 2.938], [9.826, 8.564, 2.437], [3.411, 3.644, 9.362], [3.611, 3.196, 4.759], [8.401, 1.501, 3.354], [5.29, 7.032, 8.881]], "In": [[5.337, 0.864, 10.051], [8.306, 9.734, 5.375], [3.284, 6.014, 0.232], [1.486, 10.645, 0.492], [4.09, 6.019, 6.411], [7.913, 8.334, 9.084], [7.174, 6.511, 1.277], [5.122, 9.398, 6.746], [0.091, 5.052, 9.799], [0.6, 1.82, 4.408], [9.007, 4.131, 6.703], [3.439, 2.454, 2.008]], "O": [[3.486, 10.455, 10.465], [4.761, 6.731, 4.443], [10.444, 4.371, 1.041], [2.565, 2.411, 6.109], [7.828, 5.313, 5.396], [1.661, 3.767, 8.605], [5.195, 2.107, 1.038], [1.337, 6.522, 10.495], [10.624, 5.827, 6.563], [6.86, 2.356, 4.075], [1.72, 7.762, 4.686], [3.925, 8.768, 2.674], [4.259, 1.532, 4.069], [9.465, 0.662, 4.624], [9.877, 8.648, 4.304], [1.577, 10.598, 5.017], [3.985, 7.861, 10.101], [2.128, 0.788, 2.272], [8.963, 10.067, 1.795], [3.746, 7.794, 7.469], [2.84, 3.826, 0.446], [9.611, 3.778, 8.7], [8.461, 7.654, 7.037], [7.28, 0.923, 9.261], [4.66, 3.992, 3.293], [7.521, 2.75, 7.111], [6.038, 8.85, 8.49], [6.652, 8.078, 2.64], [8.893, 10.505, 7.314], [2.055, 3.233, 3.506], [10.658, 3.156, 5.959], [0.028, 5.738, 3.49], [0.833, 8.789, 1.548], [6.89, 6.752, 9.929], [7.045, 10.615, 3.645], [4.914, 4.047, 5.9], [0.733, 0.785, 7.927], [7.417, 4.766, 2.44], [6.21, 9.906, 0.506], [9.498, 9.486, 9.693], [9.91, 6.939, 9.09], [2.613, 6.048, 2.342], [9.836, 2.797, 3.183], [5.105, 6.059, 1.311], [1.232, 9.226, 9.444], [4.621, 2.431, 8.761], [8.067, 1.812, 1.461], [9.246, 7.338, 1.156], [4.757, 9.843, 4.751], [6.005, 6.244, 7.271], [0.257, 8.766, 6.937], [2.36, 5.084, 5.692], [3.645, 10.426, 7.787], [10.609, 1.287, 10.618], [6.684, 8.276, 5.308], [6.456, 0.452, 6.282], [4.087, 5.359, 8.967]], "Zn": [[9.914, 2.559, 1.208], [6.579, 3.085, 1.862], [3.163, 10.506, 3.707], [2.327, 0.675, 6.844], [2.17, 7.888, 2.746], [5.711, 3.242, 7.437], [1.235, 4.647, 2.31], [4.507, 9.05, 0.88], [8.63, 0.458, 10.672], [6.467, 4.198, 4.498], [9.249, 4.705, 2.928], [0.094, 2.26, 8.875]]}}, "run_times": ["melt and quench on the learned potential PET-MAD-S 1.6 (with VASP's single points, to correct its pressure), 6 runs (97 to 104 atoms): 2,622 to 5,219 s each on 16 vCPUs (AMD EPYC).", "r²SCAN+rVV10 relaxation in VASP, 6 runs (97 to 104 atoms): 936 to 6,192 s each on 16 vCPUs (AMD EPYC).", "r²SCAN response to a field in VASP, 4 runs (99 to 104 atoms): 1,867 to 2,470 s each on 16 vCPUs (AMD EPYC, Intel Xeon).", "r²SCAN+rVV10 force constants in VASP, 4 runs (99 to 104 atoms): 1,200 to 1,743 s each on 16 vCPUs (AMD EPYC).", "r²SCAN+rVV10 elastic constants in VASP, 6 runs (97 to 104 atoms): 2,268 to 3,225 s each on 16 vCPUs (AMD EPYC, Intel Xeon).", "HSE06 levels in VASP, 4 runs (99 to 104 atoms): 359 to 482 s each on 16 vCPUs (AMD EPYC).", "r²SCAN optical spectrum in VASP, 4 runs (99 to 104 atoms): 1,870 to 3,190 s each on 16 vCPUs (AMD EPYC, Intel Xeon)."]}